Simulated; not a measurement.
{"formula": "Fe3RhIr12", "space_group": "P4/mmm", "property": "electric field gradients and quadrupole couplings", "method": {"name": "r²SCAN", "program": "dft", "known_error": "In our tests on 74 crystals, none a known magnet or with a U, 83 quadrupole couplings lay typically 10% from the measured ones, but small ones can be far off, and in four salts with nearly degenerate d orbitals Fe's Mössbauer splittings were mostly 1.6 to 3 times too large."}, "notes": ["Spin–orbit coupling is left out, which can move the gradients at and beside Ir. In our tests it moved some heavy elements' by next to nothing, and Bi's in Bi₂Se₃ by over half.", "The gradients are those of the magnetic state, whose order, uneven filling of the orbitals or slight distortion can give a site a gradient or an asymmetry that the structure's symmetry forbids. An NQR line leaves out the hyperfine field of that order, which would split it.", "The remaining notes are on the crystal's structure and ground state.", "r²SCAN puts the magnetic metals Cr, Fe and Co too low in energy beside many of their compounds, so one that has been made can seem unstable, most of all where that element is among its competing phases.", "r²SCAN can give a metal moments that are too large, or that the real one lacks, and can choose the wrong order."], "caution": "Some of these results are doubtful; see the notes after them.", "structure": {"cell": {"a": 3.811, "c": 15.272}, "sites": [["Fe", "1a", 0, 0, 0], ["Fe", "2g", 0, 0, 0.248], ["Rh", "1b", 0, 0, 0.5], ["Ir", "1c", 0.5, 0.5, 0], ["Ir", "1d", 0.5, 0.5, 0.5], ["Ir", "2h", 0.5, 0.5, 0.2494], ["Ir", "4i", 0, 0.5, 0.1249], ["Ir", "4i", 0, 0.5, 0.3743]], "relaxed_in": "r²SCAN", "starting_structure": "a calculated one from the Alexandria database"}, "values": {"sites": null}, "ground_state": {"method": "r²SCAN", "program": "dft", "energy_above_hull_meV_per_atom": 31, "magnetic_order": "antiferromagnetic"}, "notes_on_the_results": {"notes": ["The gradients are for atoms at rest. Vzz is the tensor's principal value of largest size, in 10²¹ V/m², and η its asymmetry. C_Q is the size of eQVzz/h, for ¹⁹¹Ir, which has spin 3/2 and Q = +816 mb (Stone, IAEA, INDC(NDS)-0833, 2021). A site's number counts its element's sites in the structure's order. None is given as a value, since a gradient at Ir didn't settle.", "At Ir1, Vzz = −6.71 along c and η = 0.14, so ¹⁹¹Ir has C_Q = 132 MHz and its NQR line at 66.5 MHz. A coarser mesh of k-points changes it by 6%.", "The gradient at Ir2 didn't settle, since its Vzz of about −1.31 changes by 0.51 on a coarser mesh of k-points.", "At Ir3, Vzz = −6.89 along c and η = 0.00, so ¹⁹¹Ir has C_Q = 136 MHz and its NQR line at 68.0 MHz. A coarser mesh of k-points changes it by 5%.", "At Ir4, Vzz = −6.86 to −4.99 at right angles to c and η = 0.14 to 0.16, so ¹⁹¹Ir has C_Q = 98 to 135 MHz and its NQR line at 49.4 to 68.0 MHz.", "At Ir5, Vzz = −4.33 to −3.33 at right angles to c and η = 0.03 to 0.14, so ¹⁹¹Ir has C_Q = 65.8 to 85.5 MHz and its NQR line at 33.0 to 42.7 MHz. A coarser mesh of k-points changes it by 8%.", "By Löwdin's projections, Ir1's d orbitals hold 7.96 electrons, and dxy + dx²−y² − (dxz + dyz)/2 − dz² is +0.10, with z along the axis of Vzz; Ir3's d orbitals hold 7.95 electrons, and dxy + dx²−y² − (dxz + dyz)/2 − dz² is +0.10, with z along the axis of Vzz; Ir4's d orbitals hold 7.96 electrons, and dxy + dx²−y² − (dxz + dyz)/2 − dz² is +0.10, with z along the axis of Vzz. These counts move charge from anions to cations, so they compare only between sites with like neighbours, and to about 0.03 electron. A positive imbalance makes Vzz more positive, but uneven p orbitals, which aren't counted, often outweigh it.", "Vzz at other sites: Fe1 −0.46, Fe2 +0.52, Rh +1.07.", "At another element's site that isn't called unsure, a coarser mesh of k-points may change the gradient by up to a quarter, or by 0.04 × 10²¹ V/m² where it is small."]}, "run_times": {"this_property": ["r²SCAN single point with electric field gradients (32 atoms, 224 k-points, spin-polarised, 800 eV cutoff): 5.5 min on 32 vCPUs (Intel Xeon).", "r²SCAN single point with electric field gradients (32 atoms, 112 k-points, spin-polarised, 800 eV cutoff): 7.2 min on 16 vCPUs (Intel Xeon).", "r²SCAN single point (32 atoms, 352 k-points, spin-polarised): 7.0 min on 16 vCPUs (Intel Xeon).", "Together these used 6.7 vCPU-hours."]}}